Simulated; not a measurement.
{"property": "how strain changes a hop's barrier", "host": "polar orthorhombic HfO2", "formula": "HfO2", "defect": "an interstitial Ru", "symbol": "Ru_i", "method": "Plane-wave PAW DFT, in a supercell of 144 sites with one k-point away from Γ, Gaussian smearing of 0.01 eV and no symmetry, at 0 K and without vibrations, dispersion or spin–orbit coupling. The starts are the lowest form and the highest saddle of the lowest path for long-range travel that a search with elastic bands had found in r²SCAN, without strain and with an older build. r²SCAN relaxed the atoms to 0.005 eV/Å without strain, and to 0.01 at each strain of the series. The saddle, to twice those forces, came from a minimum-mode search that tested its curvature and order once but not its ends, and was mostly followed by relaxations across that mode and our own Newton steps along it. HSE06 and PBEsol each moved the atoms again, without strain. Each method has its own lattice and elastic constants, and its cutoff's middle is 570 eV in r²SCAN, 510 eV in HSE06 and 510 eV in PBEsol. Each relaxed cell was searched for lower electronic states, with an open shell's net spin held. A strained one starts from the unstrained structure and magnetic order, so another form may come lower under strain. Dipoles come from the stress less the perfect supercell's, averaged over the defect's own symmetry. Charged formation energies have Kumagai and Oba's correction, with r²SCAN's static permittivity and its slope in the strain. Their dipoles take the band edge's own slope, in place of the program's estimated offset. A barrier is a plain difference of energies.", "known_error": "This kind missed its check against measurements. The main methods missed five measured migration volumes, all small, by 93% of their mean size on average. Only one was in a host with a gap, germanium, where r²SCAN has the right sign but over twice the size. No saddle's anisotropy was checked. A migration volume can depend on the supercell's size, mostly in oxides and Ge. In r²SCAN a larger supercell changed 13 of 77 migration volumes by over 10% and 0.5 Å³, with a median of 19% among those. Ten of them were among the 32 in oxides, and two among the five in Ge.", "definitions": "Strain and stress are positive in tension. The conventional cell's a lies along x and its b in the plane of x and y, and tensors are listed as xx, yy, zz, yz, xz and xy. The elastic dipole is minus the formation energy's slope in the strain, with the atoms' chemical potentials fixed. The relaxation volume is that energy's slope in the pressure, where 1 Å³ is 6.24 meV/GPa. It's the crystal's change of volume at a fixed number of sites. An atom's listed neighbours are only its nearest, and may leave out bonds that are over about a tenth longer. A charged defect's values depend on where its electrons go, and have the Fermi level tied to the valence band's top unless they name the conduction band. Where a strain splits either edge, dipoles and slopes take its mean. The barrier is the saddle's energy over the lowest form's, which needn't lie beside it, and leaves out the defect's formation. The migration dipole is the saddle's less the mean over the lowest form's orientations, and a positive migration volume means that pressure raises the barrier. Under biaxial strain the crystal is a film on the named plane with a free face, and under uniaxial stress a bar along the named direction with free sides, both by linear elasticity.", "notes": ["Another saddle on the path lay within 0.15 eV of this one, and could become the highest under strain.", "This charge needn't be the stable one at a given Fermi level.", "Without strain, one such path runs only along one line, or any equivalent one, and the search found none as low that spreads further.", "All the methods share a supercell and k-point that needn't have the host's symmetry. Where an unpaired electron has nearly equal orbitals to choose from, that can pick one or turn the dipole.", "In r²SCAN a first try at the saddle didn't finish, so its limits on the forces are 2.5 times the usual ones.", "At some strains the program doubted the state or energy of the saddle (changed_orbitals).", "The series has no value for the saddle at a biaxial strain of -2%, since the search left this saddle."], "host_crystal": {"space_group": "Pca2_1", "a_b_c_Å": {"r²SCAN": [5.246, 5.03, 5.059], "HSE06": [5.245, 5.034, 5.061], "PBEsol": [5.228, 5.018, 5.042]}, "volume_per_atom_Å3": {"r²SCAN": 11.12, "HSE06": 11.14, "PBEsol": 11.02}, "bulk_modulus_GPa": {"r²SCAN": 223, "HSE06": 222, "PBEsol": 222}, "elastic_constants_in_r²SCAN_GPa": {"C11": 391, "C12": 149, "C13": 112, "C22": 419, "C23": 134, "C33": 411, "C44": 98, "C55": 94, "C66": 138}, "band_gap_eV": {"r²SCAN": 4.94, "HSE06": 6.09, "PBEsol": 4.34}, "gap_under_pressure_meV_per_GPa": {"r²SCAN": 11.1, "HSE06": 8.8, "PBEsol": 11.4}}, "lowest_form": {"charge": 1, "net_spin_μB": 1, "structure_in_r²SCAN": {"point_group_within_0.04_Å": "1", "in_words": "One Ru lies between the sites, with 5 O at 2.01 to 2.20 Å and 4 Hf at 2.50 to 2.78 Å. The host's other largest moves are O by 0.35 Å. The largest moments, in μB, are 0.65 on Ru and 0.10 on O.", "nearest_atoms_Å": ["Ru 0.00 0.00 0.00", "O -1.05 -1.40 0.99", "O 1.39 0.95 -1.13", "O -0.48 -1.33 -1.51", "O -0.06 1.38 1.58", "O -1.40 1.45 -0.89", "Hf -2.48 -0.25 -0.13", "Hf 0.46 2.60 -0.23", "Hf 0.87 -0.28 2.48", "Hf 0.43 -2.74 -0.15"]}, "Bader_charges_and_volumes_in_r²SCAN": "Ru +0.65 e and 12.3 Å³; the perfect host's Hf +2.74 e and 9.8 Å³; the perfect host's O -1.37 e and 11.8 Å³", "elastic_dipole_eV": {"r²SCAN": [29.8, 21.9, 19.4, 0.0, 0.8, 0.4], "HSE06": [30.4, 21.5, 19.2, 0.2, 0.7, 0.4], "PBEsol": [25.8, 19.6, 17.9, -0.2, 0.9, 0.7]}, "relaxation_volume_Å3": {"r²SCAN": 17.2, "HSE06": 17.4, "PBEsol": 15.2}, "relaxation_volume_with_the_Fermi_level_at_the_conduction_band_Å3": {"r²SCAN": 18.9, "HSE06": 18.8, "PBEsol": 17.0}}, "saddle": {"charge": 1, "net_spin_μB": 1, "structure_in_r²SCAN": {"point_group_within_0.04_Å": "1", "in_words": "One Ru lies between the sites, with 3 O at 1.97 to 2.16 Å, 1 O at 2.31 Å and 2 Hf at 2.34 to 2.47 Å. One O has 1 Ru at 1.97 Å and 3 Hf at 2.03 to 2.16 Å, and lies 0.85 Å from a site of O, which in the perfect crystal has 4 neighbours at a mean 2.18 Å. The host's other largest moves are Hf by 0.58 Å, O by 0.43 Å, Hf by 0.32 Å and O by 0.31 Å. The largest moments, in μB, are 0.76 on Ru.", "nearest_atoms_Å": ["O 0.28 -0.88 -0.34", "Ru -0.28 0.88 0.34", "O -1.13 2.63 0.86", "Hf 0.88 -1.80 1.37", "Hf -1.45 -1.71 -1.23", "Hf 1.38 0.60 -1.47", "O 1.68 1.75 0.59", "O -0.48 -0.27 2.34", "Hf -2.28 0.86 1.56", "O 2.63 -0.51 -0.09"]}, "Bader_charges_and_volumes_in_r²SCAN": "Ru +0.65 e and 13.9 Å³; O -1.25 e and 9.3 Å³", "elastic_dipole_eV": {"r²SCAN": [33.2, 23.7, 20.3, 5.7, -10.4, -2.0], "HSE06": [35.0, 26.6, 24.7, 4.3, -12.1, -1.3], "PBEsol": [30.9, 23.9, 23.8, 4.5, -11.0, -1.9]}, "relaxation_volume_Å3": {"r²SCAN": 18.6, "HSE06": 21.0, "PBEsol": 18.9}, "relaxation_volume_with_the_Fermi_level_at_the_conduction_band_Å3": {"r²SCAN": 20.4, "HSE06": 22.4, "PBEsol": 20.7}}, "hop": {"largest_moves_between_its_ends": "Ru by (-0.7, -0.2, -1.2) Å and O by (0.5, -0.6, -0.3) Å", "barrier_eV": {"r²SCAN": 2.49, "HSE06": 2.6, "PBEsol": 2.57}, "migration_dipole_eV": {"r²SCAN": [3.4, 1.8, 0.9, 5.7, -10.4, -2.0], "HSE06": [4.6, 5.1, 5.5, 4.3, -12.1, -1.3], "PBEsol": [5.2, 4.3, 5.9, 4.5, -11.0, -1.9]}, "migration_volume_Å3": {"r²SCAN": 1.5, "HSE06": 3.6, "PBEsol": 3.7}, "slopes_of_the_barrier": {"meV_per_%_of_biaxial_strain": {"(0 0 1)": {"r²SCAN": -47, "HSE06": -65, "PBEsol": -56}}, "meV_per_%_of_strain_under_uniaxial_stress": {"[1 0 0]": {"r²SCAN": -27, "HSE06": -22, "PBEsol": -26}}}, "classical_rates_with_an_assumed_prefactor_of_1e13_per_s": {"at_400_°C": {"log10_of_hops_per_s": {"r²SCAN": -5.7, "HSE06": -6.5, "PBEsol": -6.3}, "factor_at_1_GPa_of_pressure": {"r²SCAN": 0.85, "HSE06": 0.68, "PBEsol": 0.67}, "range_of_the_methods_in_decades": 0.8}}}, "agreement_of_the_methods": "Each of the defect's volumes and slopes has 3 methods. Of the 7 that aren't close to zero, they agree on every sign, and their range is a median 13% of the largest size.", "series_in_r²SCAN": {"hydrostatic_pressure": {"volume_change_%": [-1.5, 0.0, 1.5], "pressure_GPa": [3.49, 0.0, -3.19], "lowest_form": {"mean_distance_from_Ru_to_its_5_nearest_O_Å": [2.074, 2.084, 2.095]}, "saddle": {"mean_distance_from_Ru_to_its_3_nearest_O_Å": [2.047, 2.047, 2.023]}, "barrier_eV": [2.512, 2.492, 2.424]}, "biaxial_strain_on_(0 0 1)": {"strain_%": [-2.0, -1.0, 0.0, 1.0, 2.0], "stress_GPa": [-10.48, -5.03, 0.0, 4.53, 8.4], "volume_change_per_unit_strain": 1.4, "lowest_form": {"mean_distance_from_Ru_to_its_5_nearest_O_Å": [2.067, 2.073, 2.084, 2.097, 2.111]}, "saddle": {"mean_distance_from_Ru_to_its_3_nearest_O_Å": [null, 2.044, 2.047, 2.034, 2.038]}, "barrier_eV": [null, 2.553, 2.492, 2.454, 2.427]}, "uniaxial_stress_along_[1 0 0]": {"strain_%": [-1.0, 0.0, 1.0], "stress_GPa": [-3.38, 0.0, 3.15], "volume_change_per_unit_strain": 0.52, "lowest_form": {"mean_distance_from_Ru_to_its_5_nearest_O_Å": [2.08, 2.084, 2.088]}, "saddle": {"mean_distance_from_Ru_to_its_3_nearest_O_Å": [2.048, 2.047, 2.048]}, "barrier_eV": [2.532, 2.492, 2.477]}}, "run_times": ["r²SCAN relaxation and search for lower states of the perfect supercell, in the DFT code (144 atoms): 171 s on 16 vCPUs (AMD EPYC).", "r²SCAN relaxation and search for lower states, in the DFT code (145 atoms): 262 s on 16 vCPUs (AMD EPYC).", "r²SCAN relaxations and searches for lower states under strain of the perfect supercell, in the DFT code, 3 runs (144 atoms): 252 to 462 s each on 16 vCPUs (AMD EPYC).", "r²SCAN relaxations and searches for lower states under strain, in the DFT code (145 atoms): 1,733 s on 16 vCPUs (AMD EPYC).", "r²SCAN saddle search and search for lower states, in the DFT code, 2 runs (145 atoms): 2,667 to 3,063 s each on 16 vCPUs (AMD EPYC).", "r²SCAN saddle searches and searches for lower states under strain, in the DFT code (145 atoms): 14,168 s on 16 vCPUs (Intel Xeon).", "HSE06 relaxation and search for lower states of the perfect supercell, in the DFT code (144 atoms): 43 s on one H200.", "HSE06 relaxation and search for lower states, in the DFT code (145 atoms): 38 s on one H200.", "HSE06 saddle search and search for lower states, in the DFT code (145 atoms): 254 s on one H200.", "PBEsol relaxation and search for lower states of the perfect supercell, in the DFT code (144 atoms): 105 s on 8 vCPUs (AMD EPYC).", "PBEsol relaxation and search for lower states, in the DFT code (145 atoms): 348 s on 8 vCPUs (Intel Xeon).", "PBEsol saddle search and search for lower states, in the DFT code (145 atoms): 1,395 s on 8 vCPUs (AMD EPYC)."]}